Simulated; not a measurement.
{"formula": "NaLiMnTe2", "space_group": "P3m1", "property": "refractive index and optical absorption", "method": {"name": "r²SCAN+rVV10 by independent particles, moved to HSE06's gap, without excitons, local fields, phonons or spin–orbit coupling", "program": "dft", "known_error": "We have no test on magnets, and in our tests on 54 other crystals with direct gaps over 1.2 eV, it missed the refractive index measured below the gap by 3% on average."}, "notes": ["In a magnet one shift for all transitions is crude, and those within an ion's own shell, which colour many such crystals, are missing. Its magnetic order, with its orbitals, has less symmetry than the given structure, and so adds to any difference between polarisations. Domains, or warmth, would average that part out. If p, d or f levels of Te form a band edge, spin–orbit coupling mixes them, which can brighten a weak or forbidden transition, though not one that parity forbids, and can shrink the spread between polarisations.", "Spin–orbit coupling, which is left out, narrows the band gap by an estimated 0.15 eV, and may move the onsets by as much.", "The onsets share the error of HSE06's gap. In our tests on eight chalcogenides of divalent manganese, HSE06 missed the measured gap by 0.3 eV on average, and was about 1 eV too narrow in the one oxide.", "The remaining notes are on the crystal's structure and ground state.", "A non-collinear magnetic order, of which none was calculated, may be lower.", "Without a U, the gap in r²SCAN+rVV10 of a compound with moments on an open d shell can be several times too narrow.", "With spin–orbit coupling a gap in r²SCAN+rVV10 is usually too narrow, so it needn't be nearer the real one than the gap without.", "r²SCAN+rVV10 can choose the wrong magnetic order, or give one to a crystal that really has none."], "caution": "Some of these results are doubtful; see the notes after them.", "values": {"refractive_index_at_long_wavelengths": 2.36, "electronic_permittivity": 5.58, "refractive_index_at_589_nm": 2.55, "refractive_index_at_589_nm_by_polarisation": {"across c": 2.55, "along c": 2.56}, "birefringence_at_long_wavelengths": 0.031, "birefringence_at_589_nm": 0.048, "abbe_number": null, "onset_of_direct_absorption_at_1_per_μm_eV": 2.76, "onset_above_band_gap_eV": 0.18, "onset_of_direct_absorption_at_10_per_μm_eV": 3.14, "direct_absorption_at_589_nm_per_μm": 0, "efficiency_of_an_ideal_solar_cell_0.5_μm_thick_by_direct_absorption_percent": 7.0}, "structure": {"cell": {"a": 4.523, "c": 7.513}, "sites": [["Na", "1a", 0, 0, 0], ["Li", "1b", "1/3", "2/3", 0.3365], ["Mn", "1c", "2/3", "1/3", 0.5923], ["Te", "1b", "1/3", "2/3", 0.7204], ["Te", "1c", "2/3", "1/3", 0.2347]], "relaxed_in": "r²SCAN+rVV10", "starting_structure": "a calculated one, made by putting other elements into a structure from the Materials Project or the Crystallography Open Database and relaxing it with the learned potential PET-OMat"}, "ground_state": {"method": "r²SCAN+rVV10", "program": "dft", "energy_above_hull_meV_per_atom": 0, "magnetic_order": "antiferromagnetic"}, "notes_on_the_results": {"notes": ["Every transition is moved up by 0.63 eV, which makes the least direct gap 2.71 eV, as in HSE06. The band gap in HSE06 is 2.57 eV, and without phonons nothing is absorbed between the two.", "The transition across r²SCAN+rVV10's least direct gap is weak: its Kane energy 2|p|²/m is 0.61 eV, as a mean over polarisations (0.91 across c and 0.00 along c). The first transition at that point whose mean Kane energy is 1 eV or more lies 0.51 eV higher.", "Some polarisation reaches 1 per μm at 2.71 eV, and at 2.99 eV all of them do, a spread of 0.28 eV. By axis, it is first reached at 2.73 eV across c and 2.99 eV along c.", "Up to 10 eV, the mean ε₂, smoothed by 0.1 eV, has peaks of 6.1 at 4.0 eV and 10 at 6.6 eV.", "The mean index rises by 0.1938 from 656 to 486 nm, for an Abbe number of 8.0, which doesn't count, since the crystal absorbs at or near those wavelengths.", "Sunlight (AM1.5G) offers 5.3 mA/cm² above the band gap of 2.57 eV, of which a film 500 nm thick on a mirror, with no reflection at its front, absorbs 3.4 by direct transitions. With only the radiative loss of a perfect absorber with that gap, a film's efficiency would be 7.0%.", "The order of its spins splits polarisations that the given structure makes alike, so the spread of the onsets is unsure, and the birefringence may owe something to that order."]}, "run_times": {"this_property": ["HSE06 single point with band energies (10 atoms, 45 k-points, bands at 7 k-points, spin-polarised): 35 s on 16 vCPUs (Intel Xeon 6975P-C).", "r²SCAN+rVV10 single point with independent-particle optics (10 atoms, 144 k-points, 36-point k-mesh for the optics, 118 bands, k·p interpolation between the k-points, spin-polarised): 2.9 min on 4 vCPUs (Intel Xeon 6975P-C).", "r²SCAN+rVV10 single point with independent-particle optics (10 atoms, 144 k-points, 1 k-point for the optics, 29 empty bands, spin-polarised): 40 s on 16 vCPUs (AMD EPYC).", "Together these used 32 vCPU-minutes."]}}